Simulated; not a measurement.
{"formula": "MgCdTe2", "space_group": "Cm", "property": "point defect", "of": {"defect": "Co on Mg's site", "site": ["Mg", "2a", 0.2507, 0, 0.7508]}, "method": {"name": "r²SCAN+rVV10 supercell at one k-point, searched from several starting structures in PBEsol, corrected for its size, and set against HSE06's band edges", "program": "VASP 6.6.1, with our DFT code for the band edges and the permittivity, and pydefect 0.10.1 for the correction", "known_error": "Twenty-nine levels of Ti to Cu, nearly all in tetrahedral semiconductors, were 0.2 eV from measured ones on average, but both in gaps of over 3.5 eV were 0.8 too high; formation energies were 0.5 eV off for Schottky and Frenkel pairs, nearly all in halides, and a like calculation of neutral oxygen vacancies was 0.8 eV off."}, "notes": ["Charges from +3 to −3 were calculated, in a supercell of 48 atoms whose images lie 12.1 Å apart. There, at one mean-value k-point, away from Γ, VASP relaxed 37 defect structures with PBEsol, and then, with r²SCAN+rVV10, the best at each charge that the defect held. A relaxation stops, often at its first step in the second functional, once it is predicted to gain under 4 meV more in the first or 8 meV in the second, and that gain is counted. One that runs out of steps may have up to 50 meV left. The size correction (after Kumagai and Oba) uses a static permittivity of 8.6 to 8.7 by axis. Of two sites it is on the one that is lowest at a charge of +1, by 0.01 eV in PBEsol. Its other charges were started only there, and on another site its levels may differ.", "Where Co has a partly filled d or f shell, its levels are less sure, since r²SCAN misplaces such a shell.", "Only the nearest neighbours are listed, so longer bonds may be left out.", "The remaining notes are on the crystal's structure and ground state.", "The gap in r²SCAN+rVV10 is typically 20 to 30% too narrow, by our tests.", "With spin–orbit coupling a gap in r²SCAN+rVV10 is usually too narrow, so it needn't be nearer the real one than the gap without."], "caution": "Some of these results are doubtful; see the notes after them.", "values": {"host_band_gap_eV": 2.39, "stable_charges": [0, -1], "transition_levels": [{"charges": "0/-1", "above_valence_band_eV": 1.82, "below_conduction_band_eV": 0.57}], "formation_energy_with_fermi_level_at_valence_band_top_eV": {"0": 0.54, "-1": 2.36}, "formation_energy_with_fermi_level_in_mid_gap_eV": 0.54, "growth_for_these_energies": {"favours_the_defect": "most", "chemical_potentials_from_elements_at_0_K_eV": {"Co": 0.0, "Mg": -1.77}, "in_equilibrium_with": ["elemental Co", "solid MgTe from the Materials Project", "solid CoTe₂ from the Materials Project"]}, "unpaired_electrons": {"0": 3, "-1": 2}, "capture_of_a_carrier": {"charge_before": -1, "captures": "hole", "zero_phonon_line_eV": 1.82, "relaxation_energy_eV": 0.19, "mean_phonon_energy_meV": 18, "huang_rhys_factor": 10.6, "classical_barrier_to_nonradiative_capture_eV": 3.56, "emission_peak_if_radiative_eV": 1.63, "emission_width_at_300_K_eV": 0.24}}, "structure": {"cell": {"a": 15.197, "b": 4.586, "c": 7.92, "beta": 100.07}, "sites": [["Mg", "2a", 0, 0, 0], ["Mg", "2a", 0.2507, 0, 0.7508], ["Cd", "2a", 0.5011, 0, 0.5003], ["Cd", "2a", 0.7504, 0, 0.2471], ["Te", "2a", 0.065, 0, 0.6922], ["Te", "2a", 0.3123, 0, 0.4398], ["Te", "2a", 0.5613, 0, 0.1826], ["Te", "2a", 0.814, 0, 0.9322]], "relaxed_in": "r²SCAN+rVV10", "starting_structure": "a calculated one from the Alexandria database"}, "ground_state": {"method": "r²SCAN+rVV10", "program": "our DFT code", "energy_above_hull_meV_per_atom": 2, "magnetic_order": "none"}, "notes_on_the_results": {"notes": ["Aligned by the mean electrostatic potential, HSE06's valence-band top lies 0.25 eV below r²SCAN+rVV10's, and its conduction-band bottom 0.10 eV above r²SCAN+rVV10's, whose gap is 2.04 eV with the supercell's settings. These values leave out spin–orbit coupling, which narrows the ground state's gap by 0.25 eV. Unless it is said below, a deep level stays put while those edges move, so its depth changes by that edge's shift.", "No positive state was found to be stable in the gap (though the crossing (+3/0) lies only 0.43 eV inside the valence band).", "At a charge of 0, with three unpaired electrons and 90% of the atoms' spin on one Co, it has 4 Te at 2.62 Å, where Mg had 4 Te at 2.78 Å. At a charge of −1, with two unpaired electrons and 97% of the atoms' spin on one Co, it has 4 Te at 2.60 Å, where Mg had 4 Te at 2.78 Å.", "These energies put the crystal 2 meV per atom above its competing phases of other formulas, which is within the functional's error, so it is taken as level with them, which narrows the chemical potentials' range or fixes them.", "At a charge of −1 the defect can capture a hole from the valence-band top, which frees 1.82 eV. The atoms then move, by 3.4 amu^½ Å in mass-weighted distance, and give 0.19 eV to phonons, so the emission peaks at 1.63 eV. Of that relaxation, 0.08 eV is the correction for the cell's size, mostly for the ions' polarisation beyond it. The motion and its forces are only those within the cell. By the forces that set off that motion, the phonons' mean energy is 18 meV, and so the Huang–Rhys factor is 11. That makes the band 0.13 eV wide at half its height in the cold, and 0.24 eV at 300 K. The two states' parabolas cross 3.6 eV up, which is the classical barrier to capture without light. Any error in HSE06's gap passes into these energies. Stiff modes rule the phonons' mean energy, so the Huang–Rhys factor is a lower bound. This isn't the light of a transition within Co's own d or f shells, which wasn't calculated. In our tests in GaN, this method's emission peaks were 0.15 to 0.9 eV too low.", "With the Fermi level at the valence-band top, the formation energy is 1.83 eV at a charge of +3, 5.90 eV at −2 and 9.80 eV at −3. By these runs those charges are never stable, and in a larger cell the defect may not keep them.", "With the Fermi level less than 0.03 eV below the conduction-band bottom its energy is below zero, so it would form until it had pushed the Fermi level back."]}, "run_times": {"this_property": ["Our DFT code, r²SCAN single point, 2 runs (8 atoms): 9 s (36 k-points) and 25 s (128 k-points) on 4 vCPUs.", "Our DFT code, r²SCAN single point with band energies (8 atoms, 36 k-points, bands at 100 k-points): 13 s on 16 vCPUs (AMD EPYC).", "Our DFT code, r²SCAN single point with band energies, 4 runs (8 atoms): from 8 s (36 k-points, bands at 10 k-points) to 24 s (80 k-points, bands at 4 k-points) on 4 vCPUs (AMD EPYC), summing to 51 s.", "Our DFT code, HSE06 single point with band energies (8 atoms, 36 k-points, bands at 1 k-point): 64 s on 16 vCPUs (AMD EPYC).", "Our DFT code, r²SCAN DFPT Γ-point phonons, permittivity and Born charges with their ground state (8 atoms, 72 k-points, further k-points of its own for the field's response): 1.8 min on 16 vCPUs (AMD EPYC).", "pydefect, finite-size charge corrections, 44 runs: 2 to 3 s each on 4 vCPUs (AMD EPYC), summing to 1.8 min.", "Its runs, timed or not, include those on the perfect crystal, and any on an element, but not those behind its hull of competing phases."]}}